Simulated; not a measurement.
{"film": "Mo5Si3", "face": "Mo₅Si₃(110)", "precursor": "MoCl5", "co_reactants": ["SiCl4", "H2"], "about": "A calculated cycle of thermal atomic layer deposition (ALD), in growth on one face of the film itself, so it says nothing of nucleation on another material. Its values are calculated, and use a measurement only where they say so. The precursor and the process may never have been tried, and volatility wasn't calculated. * marks an adsorbed species, (g) a gas and (s) a solid. Formulas show which atoms are joined, and no multiple bonds.", "caveat": "In rev-vdW-DF2's tests of this slab with Cl, CO and an adatom, a finer k-mesh than the energies' moved an energy of adsorption by up to 0.01 eV (0.7%), a wider cell (where the site was the same) by 0.010 eV (0.5%), and more held layers by 0.11 eV (5.8%), where the percentages are of those energies' mean size.", "series": ["Thermal ALD on Mo₅Si₃(110) with SiCl4 and then H2, in which the metal's precursor changes", "Thermal ALD on Mo₅Si₃(110) from MoCl5, in which the co-reactant changes", "Thermal ALD from MoCl5 and SiCl4 and then H2, in which the film or its face changes"], "conditions": "MoCl5 at 10 Pa for 2 s, then SiCl4 at 100 Pa for 10 s, then H2 at 100 Pa for 10 s, each followed by 5 s in vacuum.", "method": {"slab": "The slab was cut from the crystal at rev-vdW-DF2's lattice (a = 9.661, c = 4.905 Å), and is 6.8 Å thick, with its lowest 39% of atoms held and Si outermost. In rev-vdW-DF2 it had the lowest surface energy of 18 endings of 3 low-index faces that aren't polar, each in its smallest cell, at chemical potentials midway between those of the film's equilibria with its two neighbouring solids.", "dft": "Plane-wave PAW DFT in our DFT code. Each adsorbed fragment and each step was calculated alone on a slab about 11 to 14 Å wide. Learned potentials proposed poses and paths, and rev-vdW-DF2 gave the structures and the adsorbates' harmonic vibrations. r²SCAN+rVV10, optB88-vdW and RPBE are single points on those. optB88-vdW is close kin to rev-vdW-DF2, so their agreement shows little. RPBE has no dispersion, and can leave a molecule unbound on those structures, which acts as a false barrier to its landing, so its kinetics means little for bulky precursors.", "network": "The steps were listed by rule: the loss of each ligand, the scissions of small fragments, chosen transfers of H and of ligands, and the ways to volatile products. A step outside that list may be faster. A metal complex or silane that any of our cycles doses is taken only in the pose in which it lands, even where a step makes it on the face. Some have a form that is lower by 0.2 to about 2 eV, so such a step can be far too slow.", "rates": "Harmonic transition-state theory, on the adsorbates' own modes less a saddle's lowest, with those under 50 cm⁻¹ raised to that, and ideal gases with their full entropy. There's no tunnelling, and equivalent paths count once. Diffusion and a molecule's landing in its adsorbed state are assumed to have no barrier. An atom joins or leaves a solid, with no barrier, as a bare adatom. On a flat face a lone one usually lies well above the solid, so the last ligand may leave more easily at a real step or island. A metal atom can also do so with one of the face's O, as at a kink, and in a further run with one halogen. Either can give etching, which may or may not be real. Where DFT's layers of a compound film's own elements, or of Al or Zn, gather into islands, atoms also pass straight between those and the solids, which can speed etching as well as growth, though a step's values are a lone adatom's. Other atoms first have to leave theirs.", "simulation": "Our own mean-field rate equations, with 15 sites a nm² and nothing fitted to measurements, ran from the clean face for up to 100 cycles. Residues can go on building up for thousands, so even a growth that isn't marked as still changing may later fall, or stop. By-products never return, one with a metal, Si or B but no C or H leaves no faster than its vapour pressure in that functional allows (where it isn't also a reactant, and the calculated solids and 100 Pa of O2 can make it up; RPBE's is often many powers of ten above the others', and can give false etching), and the face keeps its structure. In a cycle, residues stay on top and block the face, and a solid that their chemical potentials favour is only noted. The precursor was also run by itself, on the steps that all its cycles on this face share, and once more with its metal's carbides, nitrides, oxides and phosphides free to grow and one atomic layer of the film within reach. Any carbon of its own can also become graphite, with no barrier, in a third such run, and in no other. In those three its own O, and its N except on a nitride, are crowded as its other fragments are. No other solid has a surface of its own, so the model can miss the growth of an oxide that ends a real window. The cycles ended sooner only where they repeated exactly, or were very slow to integrate. Any others are marked as still changing if their deposit varied by over 5% plus 0.005 atoms a nm² in the last 30, unless they swing. A swing's mean can depend on the time steps. The metal and each calculated compound of the film's two elements can grow, with no barrier to nucleation or to mixing, though a bare metal atom reaches a compound only through its pure solid, and one atomic layer of the earlier film can react in each cycle, or in the whole of a reactant's run by itself. Many windows rest on that depth. Si or B that nothing takes up stays adsorbed, so its dose limits itself by assumption. Bare foreign adatoms that are under 1e-20 a site name no solid, unless the face also holds islands of them, or bare carbon chains.", "crowding": "A fragment's binding weakens as in DFT's layers of it, or of one with the same two or more atoms other than H, and steeply beyond the densest, which a small cell can make too sharp for a large ligand. Any other, and NH3, is raised by the layer's spreading pressure times its van der Waals footprint, and if it's volatile by at most its binding. Any attraction in DFT's layers is left out, unless single atoms gather into islands. A gas with a calculated vapour pressure counts as volatile above 1e-4 Pa, a sharp switch that can itself start or stop the growth. Only this cycle's own layers lend their curves, so another cycle on this face may crowd the same fragment differently. A molecule that may lie on top of the layer takes almost no room, so one that evaporates slowly can pile up past a layer. A metal complex's saddle is raised as its reactants are, and any other by the mean of its two sides. There are no hydrogen bonds between unlike species, so NH3 and H2O are hindered too much. In 5678 of our rev-vdW-DF2 calculations of a fragment or a saddle in a layer of another, made after this rule was chosen, the mean rise was 0.52 eV, and 0.80 eV by this rule, whose mean error was 0.50 eV (77% of the rises' mean size). 40% of those layers were of O, CO, Cl or F, and 75% on pure metals. A full layer can jam, since a step's products need their whole size in it, which can give a false lack of growth. Growth can be very sensitive to those sizes: making one residue 7% smaller cut one cycle's a hundredfold, and giving fragments that differ only in H their own sizes, in place of one, moved some onsets by over 200 K, in several functionals alike. The model also assumes that H crowds only H, that bare metal atoms crowd only each other, that a co-reactant's own O, N, halogen, Si, B, Al or Zn species crowd only each other (but for O beside a halide or oxide precursor), and that all the rest crowd each other. In DFT's layers those groups do crowd each other. The assumption stands in for a real layer's defects and for reactions on top of it, so the groups' amounts can add up to more than a real face holds. One further run has a single group."}, "checks_against_measurements": ["This model missed our pass mark against published processes (70% of each outcome right, and temperatures within 50 K, better than guessing their median and 75% in order). So did an earlier version, whose cases guided its changes. It ran at its own doses, on flat faces, and is fitted to no case, but wasn't built blind to any. Growth counted, self-limited or not, at any temperature that the paper tried, unless one foreign solid stayed favoured. The figures are rev-vdW-DF2's. Its new cases are too few for a pass. Of 6 processes that grew the metal, it grew it in 3, but all of those are just old cases with one more dose. In 6 that grew an oxide or a nitride, it grew no metal, but nothing else either. For 7 precursors, its temperatures of decomposition were a mean 219 K from the published ones (42% of the absolute temperature; +162 K with its sign), or 120 K (23%; +40 K) if their carbon can become graphite, against 85 K for guessing their median. Many of the published ones are only upper bounds, and one is disputed. On the old cases, which are no test of the changes, it grew the metal in 19 of the 24 that did (RPBE in 4, and rev-vdW-DF2 in 2 if every adsorbate crowds every other), and wrongly in 3 of the 11 that didn't. It was off by 78 K (16%; +58 K) in 18 lowest reported temperatures of growth, against 47 K for guessing, and by 267 K (50%; +255 K) in 8 of decomposition, or 126 K (24%; +37 K) with graphite, against 86 K. Temperatures outside 50 to 650 °C count as those ends, and without graphite 9 of the 15 precursors didn't decompose below 650 °C. Most of the processes that grew the metal burn the ligands of Ru, Rh or Ir, and none confirms the model's growth from a chloride, or of a silicide or an aluminide.", "The model also missed our pass mark on published processes for Co, Cu, Ni, Pt, W and four nitrides, with no silicide or aluminide among them. They were listed beforehand, but the model was then changed after runs on closely related cycles, and a few weren't calculated. In rev-vdW-DF2 it grew the metal in 13 of 15 that did (7 if every adsorbate crowds every other, and 4 in RPBE), though two of those were only a Cu precursor's own decomposition. The count stayed at 13 until more of nitrogen's steps were added, which made it 14, but that came after these results had been seen, so the gain is no test. It grew the metal in just 2 of 12 more that had been set aside as poorer tests. It grew a conducting nitride in 2 of 10 that did, and only from 450 °C. Of 28 that gave an oxide, another nitride or nothing, it wrongly grew the conductor in 11 (4 with that crowding), and nothing in 14. With O₂ or O₃ as the only co-reactant, all 12 processes of Co, Cu, Ni and W really gave oxides, but it gave the metal in 7. It was off by a mean 122 K (23% of the absolute temperature; +89 K with its sign) in 11 lowest reported temperatures of growth, most of all on the nitrides, against 79 K for guessing their median. In 11 temperatures of decomposition, many only bounds and none on Cu or Ni, it was off by 264 K (51%; +264 K), or 135 K (26%; +84 K) with graphite, against 66 K. Those figures count as 650 °C the 2 that didn't grow below that, and the 7 that didn't decompose (1 with graphite).", "Against the tabulated enthalpies of 26 whole reactions of 12 precursors (halides, carbonyls and RuO₄), for each molecule of precursor, the mean absolute error was 1.57 eV (47% of the mean size) in rev-vdW-DF2, 1.59 (47%) in r²SCAN+rVV10, 1.94 (57%) in optB88-vdW and 1.76 (52%) in RPBE. Every one was too far uphill in every method, so the methods' spread doesn't show this error. VASP repeated three of them in all but RPBE, and was a further 0.05 to 0.36 eV uphill (2% to 13% of the error). In rev-vdW-DF2, 93 differences between them of over 0.3 eV (5.1 on average) were 15% off, and 95% had the right sign. So rev-vdW-DF2 missed our pass mark (0.5 eV and 15%). For 3 that burn two precursors' ligands, the mean absolute error was 5.53 eV (8.9% of the mean size) in rev-vdW-DF2, 4.46 (7.1%) in r²SCAN+rVV10, 5.67 (9.1%) in optB88-vdW and 4.88 (7.8%) in RPBE. So rev-vdW-DF2 missed our pass mark (the same).", "Against 15 barriers of small molecules on Ru, Rh, Ir and NiAl, derived from measurements (three are those of functionals that match molecular beams, one of them RPBE), the mean absolute error was 0.41 eV (46% of the mean size) in rev-vdW-DF2, 0.50 (55%) in r²SCAN+rVV10, 0.35 (39%) in optB88-vdW and 0.16 (18%) in RPBE. On average rev-vdW-DF2 put the 7 from the gas 0.56 eV (77%) too low, the 5 splittings on the surface 0.29 eV (31%) too low and the 3 recombinations 0.28 eV (22%) too high. In rev-vdW-DF2, 29 differences between them of over 0.2 eV (0.87 on average) were 58% off, and 86% had the right sign. So rev-vdW-DF2 missed our pass mark (0.2 eV and 25%, with differences under 50% off and 85% right in sign). RPBE met it. Trends between faces are barely tested. No measured case had a halogen, a precursor or a large ligand, or was on Mo or a silicide.", "Against 9 binding energies of H, O and small molecules on Ru, Rh and Ir, derived from measurements, the mean absolute error was 0.33 eV (29% of the mean size) in rev-vdW-DF2, 0.49 (43%) in r²SCAN+rVV10, 0.33 (29%) in optB88-vdW and 0.29 (25%) in RPBE. In rev-vdW-DF2, all of them were too strong. RPBE's error is mostly that of NH₃ and two alkanes, which it binds too weakly or not at all. In rev-vdW-DF2, 7 differences between them of over 0.2 eV (0.61 on average) were 25% off, and 100% had the right sign. So rev-vdW-DF2 missed our pass mark (0.2 eV and 25%, with differences under 50% off and 85% right in sign). Trends between faces are barely tested. No measured case had a halogen, a precursor or a large ligand, or was on Mo or a compound."], "this_network": {"fragments": 26, "steps": {"with a saddle": 30, "with an estimated top": 3, "dropped, since a fragment of theirs falls apart by itself": 2}, "layers": 7}, "how_steps_are_given": "Each functional's list is the reaction energy and the barrier (electronic, in eV), and log10 of the rate constant per second at 200, 300 and 400 °C. All are for the bare face, and count from reactants that lie apart, so crowding changes them. A rate is the constant times each reactant's coverage, and a landing's is for one site at its dose's pressure. The bonds and the prefactor are rev-vdW-DF2's, and the prefactor goes with the electronic barrier at 300 °C. The lists of fastest steps rank only scissions, chosen transfers and desorption, and not additions or most other reverse steps, which may be faster.", "cycle": {"simulation": "rev-vdW-DF2's at 400 °C", "outcome": "no growth of Mo5Si3", "route": "A closed route for one unit of film, which doesn't run at any useful rate. It's pieced together from the commonest steps in any of that simulation's cycles, with a preference for taking up a co-reactant and for ordinary by-products.", "net": {"reaction": "5 MoCl5(g) + 3 SiCl4(g) + 37/2 H2(g) → Mo5Si3(s) + 37 HCl(g)", "electronic energy, and free energy at 200, 300 and 400 °C with each gas at 1 bar, in eV": {"rev-vdW-DF2": [9.16, 1.77, 0.21, -1.31], "r²SCAN+rVV10": [10.0, 2.6, 1.05, -0.48], "optB88-vdW": [11.9, 4.5, 2.95, 1.42], "RPBE": [7.61, 0.22, -1.34, -2.86]}, "agreement": "The functionals disagree on the sign at 300 °C, where they differ by up to 4.29 eV, or 309% of its mean size.", "by_other_methods": {"about": "Enthalpy at 298 K, partly from measurement. The gases and the solid's free atoms are in each method, in Gaussians, with rev-vdW-DF2's vibrations. The atoms condense by their elements' measured enthalpies of sublimation (CRC Handbook, 2000), and a compound forms from its elements in rev-vdW-DF2. It has no spin–orbit coupling, whose lowering of a heavy atom would put deposition further downhill. No rate or simulation uses it. Against the tabulated enthalpies of 12 reductions of gaseous halides and oxides by H₂, the mean absolute error was 0.46 eV (20% of the mean size) in ωB97M-V, 0.55 (23%) in ωB97M(2) and 0.35 (15%) in CCSD(T). So ωB97M-V missed our pass mark (0.5 eV and 15%). On the 26 reactions by which the slabs' methods were checked, the mean absolute error was 0.72 eV (21% of the mean size) in ωB97M-V, 0.85 (25%) in ωB97M(2) and 0.32 (9.4%) in CCSD(T). On the 3 that burn ligands, the mean absolute error was 1.68 eV (2.7% of the mean size) in ωB97M-V, 1.68 (2.7%) in ωB97M(2) and 0.32 (2.1%) in CCSD(T) (on the 1 that gave a value). No scored case had Rh or Ir.", "enthalpy_at_25_°C_eV": {"CCSD(T)": 0.46, "ωB97M-V": 0.47, "ωB97M(2)": 2.47}}}, "doses": [{"dose": "MoCl5", "sum": "5 MoCl5(g) → 5 Mo(s) + 25 Cl*", "steps": [{"step": "MoCl5(g) → MoCl5*", "times": "5", "rev-vdW-DF2": [-3.91, 0.0, 3.7, 3.6, 3.6], "r²SCAN+rVV10": [-4.12, 0.0, 3.7, 3.6, 3.6], "optB88-vdW": [-3.77, 0.0, 3.7, 3.6, 3.6], "RPBE": [-1.95, 0.0, 3.7, 3.6, 3.6]}, {"step": "MoCl5* → MoCl4* + Cl*, with no saddle by assumption", "times": "5", "note": "Many starts of MoCl5* fell apart as they relaxed on the learned potential PET-MAD, so the simulation lets it split and rejoin with no saddle, beside any path that has one. DFT didn't test that.", "reaction_energy_eV": {"rev-vdW-DF2": -1.13, "r²SCAN+rVV10": -1.15, "optB88-vdW": -1.16, "RPBE": -1.17}}, {"step": "MoCl4* → MoCl3* + Cl*, with no saddle by assumption", "times": "5", "note": "Many starts of MoCl4* fell apart as they relaxed on the learned potential PET-MAD, so the simulation lets it split and rejoin with no saddle, beside any path that has one. DFT didn't test that.", "reaction_energy_eV": {"rev-vdW-DF2": -1.36, "r²SCAN+rVV10": -1.41, "optB88-vdW": -1.38, "RPBE": -1.33}}, {"step": "MoCl3* → MoCl2* + Cl*", "times": "5", "rev-vdW-DF2": [-0.23, 0.62, 5.7, 6.8, 7.6], "r²SCAN+rVV10": [-0.28, 0.63, 5.5, 6.7, 7.5], "optB88-vdW": [-0.21, 0.65, 5.3, 6.5, 7.4], "RPBE": [-0.06, 0.66, 5.2, 6.4, 7.3], "bonds_at_the_saddle": "Mo–Cl 3.94 Å", "log10_prefactor": 12.3}, {"step": "MoCl2* → MoCl* + Cl*", "times": "5", "rev-vdW-DF2": [0.26, 1.24, 0.5, 2.8, 4.4], "r²SCAN+rVV10": [0.31, 1.38, -1.1, 1.5, 3.3], "optB88-vdW": [0.2, 1.19, 1.0, 3.2, 4.7], "RPBE": [-0.13, 0.89, 4.2, 5.9, 7.0], "bonds_at_the_saddle": "Mo–Cl 3.25 Å", "log10_prefactor": 13.7}, {"step": "MoCl* → Mo* + Cl*", "times": "5", "rev-vdW-DF2": [0.59, 1.43, -3.2, -0.5, 1.4], "r²SCAN+rVV10": [0.63, 1.49, -3.7, -1.0, 1.0], "optB88-vdW": [0.61, 1.47, -3.5, -0.8, 1.1], "RPBE": [0.8, 1.59, -4.8, -1.8, 0.2], "bonds_at_the_saddle": "Mo–Cl 3.58 Å", "log10_prefactor": 12.1}, {"step": "Mo* → Mo(s)", "times": "5", "reaction_energy_eV": {"rev-vdW-DF2": -1.62, "r²SCAN+rVV10": -1.6, "optB88-vdW": -1.6, "RPBE": -1.41}}]}, {"dose": "SiCl4", "sum": "5 Mo(s) + 3 SiCl4(g) → Mo5Si3(s) + 12 Cl*", "steps": [{"step": "SiCl4(g) → SiCl4*", "times": "3", "rev-vdW-DF2": [-0.4, 0.0, 4.8, 4.8, 4.7], "r²SCAN+rVV10": [-0.43, 0.0, 4.8, 4.8, 4.7], "optB88-vdW": [-0.51, 0.0, 4.8, 4.8, 4.7], "RPBE": [0.22, 0.22, -0.9, -0.2, 0.3]}, {"step": "SiCl4* → SiCl3* + Cl*", "times": "3", "rev-vdW-DF2": [-1.62, 0.53, 6.7, 7.7, 8.4], "r²SCAN+rVV10": [-1.55, 0.66, 5.3, 6.6, 7.4], "optB88-vdW": [-1.54, 0.58, 6.2, 7.2, 8.0], "RPBE": [-0.87, 0.86, 3.2, 4.8, 5.9], "bonds_at_the_saddle": "Si–Cl 2.23 Å", "log10_prefactor": 12.3}, {"step": "SiCl3* → SiCl2* + Cl*", "times": "3", "rev-vdW-DF2": [-0.82, 0.31, 9.6, 10.2, 10.6], "r²SCAN+rVV10": [-0.86, 0.33, 9.4, 10.0, 10.5], "optB88-vdW": [-0.83, 0.32, 9.5, 10.1, 10.5], "RPBE": [-0.8, 0.19, 10.9, 11.2, 11.5], "bonds_at_the_saddle": "Si–Cl 2.43 Å", "log10_prefactor": 12.9}, {"step": "SiCl2* → SiCl* + Cl*", "times": "3", "rev-vdW-DF2": [-0.33, 0.77, 4.4, 5.8, 6.8], "r²SCAN+rVV10": [-0.36, 0.87, 3.3, 4.9, 6.1], "optB88-vdW": [-0.3, 0.8, 4.1, 5.6, 6.6], "RPBE": [-0.22, 0.88, 3.2, 4.8, 6.0], "bonds_at_the_saddle": "Si–Cl 3.04 Å", "log10_prefactor": 12.6}, {"step": "SiCl* → Cl* + Si*", "times": "3", "rev-vdW-DF2": [-0.14, 0.93, 2.8, 4.6, 5.8], "r²SCAN+rVV10": [-0.13, 1.09, 1.2, 3.2, 4.6], "optB88-vdW": [-0.09, 0.94, 2.7, 4.5, 5.7], "RPBE": [0.01, 0.93, 2.9, 4.6, 5.8], "bonds_at_the_saddle": "Si–Cl 2.17 Å", "log10_prefactor": 12.8}, {"step": "5/3 Mo(s) + Si* → 1/3 Mo5Si3(s)", "times": "3", "reaction_energy_eV": {"rev-vdW-DF2": -1.21, "r²SCAN+rVV10": -1.34, "optB88-vdW": -1.14, "RPBE": -1.21}}]}, {"dose": "H2", "sum": "37/2 H2(g) + 37 Cl* → 37 HCl(g)", "steps": [{"step": "H2(g) → H2*", "times": "37/2", "rev-vdW-DF2": [-0.06, 0.0, 5.8, 5.7, 5.7], "r²SCAN+rVV10": [-0.05, 0.0, 5.8, 5.7, 5.7], "optB88-vdW": [-0.07, 0.0, 5.8, 5.7, 5.7], "RPBE": [0.01, 0.01, 5.8, 5.7, 5.7]}, {"step": "H2* → 2 H*", "times": "37/2", "note": "Its top is the highest of several saddles.", "rev-vdW-DF2": [-1.01, 0.17, 9.3, 9.6, 9.8], "r²SCAN+rVV10": [-1.17, 0.12, 9.8, 10.1, 10.2], "optB88-vdW": [-0.96, 0.18, 9.2, 9.5, 9.8], "RPBE": [-0.86, 0.25, 8.5, 8.9, 9.2], "bonds_at_the_saddle": "H–H 0.76 Å", "log10_prefactor": 11.1}, {"step": "Cl* + H* → HCl*", "times": "37", "rev-vdW-DF2": [1.91, 1.99, -6.9, -3.3, -0.7], "r²SCAN+rVV10": [2.05, 2.12, -8.4, -4.5, -1.8], "optB88-vdW": [1.91, 2.0, -7.1, -3.5, -0.9], "RPBE": [1.59, 1.82, -5.1, -1.8, 0.5], "bonds_at_the_saddle": "Cl–H 1.41 Å", "log10_prefactor": 14.2}, {"step": "HCl* → HCl(g)", "times": "37", "rev-vdW-DF2": [0.24, 0.24, 11.7, 12.0, 12.2], "r²SCAN+rVV10": [0.24, 0.24, 11.7, 12.0, 12.2], "optB88-vdW": [0.28, 0.28, 11.3, 11.7, 11.9], "RPBE": [-0.02, 0.0, 13.0, 13.1, 13.1], "log10_prefactor": 14.1}]}]}, "competing_reactions": {"fastest_steps_of_each_reactant_and_ligand": {"MoCl5*": [{"step": "MoCl5* → MoCl4* + Cl*, with no saddle by assumption", "values": "as above"}, {"step": "MoCl5* → MoCl4* + Cl*", "rev-vdW-DF2": [-1.13, 0.13, 11.6, 11.8, 12.0], "r²SCAN+rVV10": [-1.15, 0.13, 11.5, 11.8, 12.0], "optB88-vdW": [-1.16, 0.12, 11.7, 12.0, 12.1], "RPBE": [-1.17, 0.08, 12.1, 12.2, 12.3], "bonds_at_the_saddle": "Mo–Cl 2.99 Å", "log10_prefactor": 13.0}, {"step": "MoCl5* + Si* → MoCl4* + SiCl*", "note": "In DFT further bonds parted beyond its top.", "rev-vdW-DF2": [-0.99, 1.08, 1.6, 3.6, 5.0], "r²SCAN+rVV10": [-1.02, 1.15, 0.7, 2.9, 4.4], "optB88-vdW": [-1.07, 1.05, 1.8, 3.8, 5.2], "RPBE": [-1.18, 1.04, 1.9, 3.9, 5.2], "bonds_at_the_saddle": "Mo–Cl 4.17 Å, Cl–Si 2.17 Å", "log10_prefactor": 13.0}, {"step": "MoCl5* → MoCl5(g)", "rev-vdW-DF2": [3.91, 3.91, -21.5, -14.5, -9.5], "r²SCAN+rVV10": [4.12, 4.12, -23.8, -16.3, -11.1], "optB88-vdW": [3.77, 3.77, -20.0, -13.2, -8.4], "RPBE": [1.95, 1.95, -0.6, 2.8, 5.2], "log10_prefactor": 19.9}], "SiCl4*": [{"step": "SiCl4* → SiCl4(g)", "rev-vdW-DF2": [0.4, 0.4, 12.0, 12.6, 12.9], "r²SCAN+rVV10": [0.43, 0.43, 11.8, 12.3, 12.7], "optB88-vdW": [0.51, 0.51, 10.8, 11.6, 12.1], "RPBE": [-0.22, 0.0, 13.0, 13.1, 13.1], "log10_prefactor": 16.1}, {"step": "SiCl4* → SiCl3* + Cl*", "values": "as above"}], "H2*": [{"step": "H2* → H2(g)", "rev-vdW-DF2": [0.06, 0.06, 11.4, 11.4, 11.3], "r²SCAN+rVV10": [0.05, 0.05, 11.5, 11.4, 11.4], "optB88-vdW": [0.07, 0.07, 11.3, 11.2, 11.2], "RPBE": [-0.01, 0.0, 12.2, 12.0, 11.8], "log10_prefactor": 11.9}, {"step": "H2* → 2 H*", "values": "as above"}, {"step": "H2* + Cl* → HCl* + H*", "rev-vdW-DF2": [0.9, 1.37, -4.2, -1.9, -0.2], "r²SCAN+rVV10": [0.88, 1.34, -4.0, -1.7, 0.0], "optB88-vdW": [0.95, 1.45, -5.1, -2.6, -0.8], "RPBE": [0.73, 1.43, -4.9, -2.4, -0.6], "bonds_at_the_saddle": "H–H 1.12 Å, H–Cl 1.49 Å", "log10_prefactor": 10.2}]}, "the_precursor_alone": {"about": "One dose and purge of the precursor on the clean face at 400 °C, in rev-vdW-DF2's simulation.", "gases_given_off_less_taken_up_per_nm2": {"MoCl4(g)": 2600, "MoCl5(g)": -2600, "Cl2(g)": 1300, "SiCl4(g)": 5.6, "Cl(g)": 0.021}, "left_on_each_nm2": {"Cl*": 7.2}, "doubt": "For its gases to leave at 400 °C, the model's crowding has to weaken their binding: Cl2's by at least 2.6 eV. On a real face they may stay, or react in another way.", "one_of_its_routes": "MoCl5(g) → MoCl4(g) + 1/2 Cl2(g)", "steps": [{"step": "MoCl5(g) → MoCl5*", "values": "as above"}, {"step": "MoCl5* → MoCl4* + Cl*, with no saddle by assumption", "values": "as above"}, {"step": "MoCl4* → MoCl4(g)", "rev-vdW-DF2": [3.63, 3.63, -19.1, -12.5, -7.9], "r²SCAN+rVV10": [3.53, 3.53, -18.0, -11.6, -7.2], "optB88-vdW": [3.48, 3.48, -17.5, -11.2, -6.8], "RPBE": [1.77, 1.77, 0.8, 3.9, 6.0], "log10_prefactor": 19.4}, {"step": "2 Cl* → Cl2(g)", "times": "1/2", "note": "No minimum was found for Cl2*, whose pieces stand for it.", "rev-vdW-DF2": [4.95, 4.95, -36.1, -27.0, -20.7], "r²SCAN+rVV10": [5.28, 5.28, -39.6, -30.0, -23.2], "optB88-vdW": [5.01, 5.01, -36.7, -27.6, -21.2], "RPBE": [4.1, 4.1, -27.1, -19.6, -14.4], "log10_prefactor": 16.5}]}, "by_thermodynamics": {"about": "Each reactant's most favourable overall reaction by itself or with the film, whatever its rate, among the calculated solids and this network's gases, by rev-vdW-DF2's free energy at 300 °C.", "MoCl5": {"reaction": "19/16 Mo5Si3(s) + MoCl5(g) → 37/16 Mo3Si(s) + 5/4 SiCl4(g)", "electronic energy, and free energy at 200, 300 and 400 °C with each gas at 1 bar, in eV": {"rev-vdW-DF2": [-2.27, -2.26, -2.26, -2.26], "r²SCAN+rVV10": [-2.4, -2.4, -2.39, -2.39], "optB88-vdW": [-2.25, -2.24, -2.24, -2.23], "RPBE": [-2.17, -2.16, -2.16, -2.16]}, "agreement": "The functionals agree on the sign at 300 °C, where they differ by up to 0.23 eV, or 10% of its mean size."}, "SiCl4": "none", "H2": "none"}, "decomposition_in_the_gas": {"method": "Single points in Gaussian bases in our DFT code, on PBE0-D3(BJ) structures, for the single steps that a search with the learned potential OrbMol-v2 found likeliest. Saddles have transition-state theory's rates, and bonds that break without one a ceiling, from rejoining at every collision. The rates are for 10 Pa of the vapour in 100 Pa of N2, and are forward ones alone, so less is lost where the products rejoin. Surfaces, chains and routes of several steps aren't counted, and can be far faster. Against 5 measured rates of silanes' and aluminium alkyls' eliminations at high pressure, the rates were off by a mean factor of 18.1 in ωB97M-V, 19.8 in PBE0-D3(BJ) and 86.0 in r²SCAN-D4. As free-energy barriers, in ωB97M-V, 8 differences between them of over 0.2 eV (0.68 on average) were 29% off, and 100% had the right sign. So ωB97M-V missed our pass mark (tenfold, with differences under 50% off and 85% right in sign). No transition metal's rate was checked, nor the slowing at low pressure. These rates aren't in the simulation.", "MoCl5": {"fastest_at_400_°C": "MoCl5 → MoCl4 + Cl", "log10 of a ceiling on the calculated channels' forward rate per second at 200, 300 and 400 °C": {"ωB97M-V": [-2.2, 0.4, 2.0], "PBE0-D3(BJ)": [-3.7, -0.8, 1.1], "r²SCAN-D4": [-5.9, -2.4, -0.1], "ωB97M(2)": [-4.0, -1.0, 0.9], "CCSD(T)": [-3.0, -0.3, 1.5]}}, "SiCl4": {"fastest_at_400_°C": "SiCl4 → SiCl3 + Cl", "log10 of a ceiling on the calculated channels' forward rate per second at 200, 300 and 400 °C": {"ωB97M-V": [-33.7, -25.2, -19.3], "PBE0-D3(BJ)": [-31.8, -23.6, -18.0], "r²SCAN-D4": [-31.6, -23.5, -17.9], "ωB97M(2)": [-33.3, -24.9, -19.1], "CCSD(T)": [-32.7, -24.4, -18.6]}}, "H2": {"fastest_at_400_°C": "H2 → 2 H", "log10 of a ceiling on the calculated channels' forward rate per second at 200, 300 and 400 °C": {"ωB97M-V": [-39.8, -31.6, -25.8], "PBE0-D3(BJ)": [-38.0, -30.1, -24.5], "r²SCAN-D4": [-39.4, -31.3, -25.6], "ωB97M(2)": [-39.8, -31.6, -25.8], "CCSD(T)": [-40.2, -31.9, -26.1]}}}}, "simulated_growth": {"about": "Simulated every 25 °C. Growth is the metal's atoms a nm² in the last cycle, and counts from 0.15. It's unlimited, as in chemical vapour deposition, if it's over 30 or if a dose of the precursor by itself still deposits over a quarter as much after 200 to 1,900 s of it, on the shared steps, which lack any traps or routes that this cycle's add. That deposit may then still be changing, by tenfold or more. What one reactant deposits otherwise is named at about that share, and etching is a net loss of the metal. Such rates assume an endless supply of gas. Self-limited growth needn't be saturated, since the cycle may clear the residues that stop a reactant by itself. A window is where growth is self-limited, the metal's share of the deposit is within 9 at.% of the film's, the precursor doesn't go on depositing with its residues, and no foreign solid is named. One is named only if it's favoured at the end of every dose (in unlimited growth, of the precursor's), among the elements and the incomplete set of compounds, nearly all binary, that were calculated. The face also has to hold over one atom a nm² of each of its foreign elements, even if only in whole ligands, so a solid may be favoured within a window too. Of several, the one that gains most for each of its atoms is named, though another may be more stable. All four functionals put every checked deposition from a halide, a carbonyl or RuO4 too far uphill, by about half of its enthalpy's mean size, so a lack of growth, or etching, may be false even where they agree.", "doubt": "Up to 400 °C the film is etched as MoCl4 in only some functionals (400 °C in RPBE), so that may be their error. Near or below the simulated amounts of Cl*, DFT's layers rebuild the face or react, so their saturation is unsure, and a real face may go on reacting.", "rev-vdW-DF2": {"outcomes": {"50 to 225 °C": "no growth of Mo5Si3, with solid MoCl2 favoured", "250 to 450 °C": "no growth of Mo5Si3", "475 to 600 °C": "etching", "625 to 650 °C": "etching; a dose converts or removes nearly all of the main solid within reach, so the amounts may depend on that assumed depth"}, "°C": [100, 150, 200, 250, 300, 350, 400], "Mo in a cycle": [0, 0, 0, 0, 0, 0, 0], "Si in a cycle": [0, 0, -0.006, 0, 0, 0, 0], "Mo from the precursor alone": [0, 0, 0, 0, 0, 0, 0], "where_the_film_loses_almost_only_Si,_which_can't_last": "50 and 200 to 225 °C", "at_400_°C_where_the_cycles_give_no_growth": {"left_on_each_nm2": {"Cl*": 2.4}}}, "r²SCAN+rVV10": {"outcomes": {"50 to 75 °C": "no growth of Mo5Si3, with solid MoCl3 favoured", "100 to 250 °C": "no growth of Mo5Si3, with solid MoCl2 favoured", "275 to 450 °C": "no growth of Mo5Si3", "475 to 575 °C": "etching", "600 to 650 °C": "etching; a dose converts or removes nearly all of the main solid within reach, so the amounts may depend on that assumed depth"}, "°C": [100, 150, 200, 250, 300, 350, 400], "Mo in a cycle": [0, 0, 0, 0, 0, 0, 0], "Si in a cycle": [-0.01, 0, 0, 0, -0.013, 0, 0], "Mo from the precursor alone": [0, 0, 0, 0, 0, 0, 0], "where_the_film_loses_almost_only_Si,_which_can't_last": "100 and 300 to 325 °C", "at_400_°C_where_the_cycles_give_no_growth": {"left_on_each_nm2": {"Cl*": 3.0}}}, "optB88-vdW": {"outcomes": {"50 to 250 °C": "no growth of Mo5Si3, with solid MoCl2 favoured", "275 to 450 °C": "no growth of Mo5Si3", "475 to 575 °C": "etching", "600 to 650 °C": "etching; a dose converts or removes nearly all of the main solid within reach, so the amounts may depend on that assumed depth"}, "°C": [100, 150, 200, 250, 300, 350, 400], "Mo in a cycle": [0, 0, 0, 0, 0, 0, 0], "Si in a cycle": [0, -0.0091, 0, 0, 0, 0, 0], "Mo from the precursor alone": [0, 0, 0, 0, 0, 0, 0], "still_changing_in_the_last_cycle": "50 °C", "where_the_film_loses_almost_only_Si,_which_can't_last": "150 to 175 °C", "at_400_°C_where_the_cycles_give_no_growth": {"left_on_each_nm2": {"Cl*": 2.6}}}, "RPBE": {"outcomes": {"50 to 175 °C": "no growth of Mo5Si3, with solid MoCl2 favoured", "200 to 375 °C": "no growth of Mo5Si3", "400 to 500 °C": "etching", "525 to 650 °C": "etching; a dose converts or removes nearly all of the main solid within reach, so the amounts may depend on that assumed depth"}, "°C": [100, 150, 200, 250, 300, 350, 400], "Mo in a cycle": [0, 0, 0, 0, 0, -0.011, -0.29], "Si in a cycle": [-0.0065, 0, 0, -0.023, 0, -0.0067, -0.17], "Mo from the precursor alone": [0, 0, 0, 0, 0, 0, -0.065], "still_changing_in_the_last_cycle": "100 and 275 °C", "where_the_film_loses_almost_only_Si,_which_can't_last": "75 and 225 to 250 °C", "at_375_°C_where_the_cycles_give_no_growth": {"left_on_each_nm2": {"Cl*": 2.0}}}, "rev-vdW-DF2, if every adsorbate crowds every other": {"50 to 325 °C": "no growth of Mo5Si3, with solid MoCl2 favoured", "350 to 475 °C": "no growth of Mo5Si3", "500 to 650 °C": "etching"}, "rev-vdW-DF2, if a metal atom can join or leave the film with one halogen, as at a kink": {"50 to 175 °C": "no growth of Mo5Si3, with solid MoCl2 favoured", "200 °C": "etching, with solid MoCl2 favoured", "225 to 300 °C": "etching", "325 to 650 °C": "etching; a dose converts or removes nearly all of the main solid within reach, so the amounts may depend on that assumed depth"}}, "one_simulated_cycle": {"about": "Cycle 19 of rev-vdW-DF2's simulation at 400 °C, on each nm². Only the largest amounts are given.", "doses": [{"dose": "MoCl5", "gases_given_off_less_taken_up": {"MoCl4(g)": 2500, "MoCl5(g)": -2500, "Cl2(g)": 1300, "Cl(g)": 0.021}, "left_after_its_purge": {"Cl*": 7.2}, "change_in_solids": {}}, {"dose": "SiCl4", "gases_given_off_less_taken_up": {"Cl2(g)": 0.056}, "left_after_its_purge": {"Cl*": 7.1}, "change_in_solids": {}}, {"dose": "H2", "gases_given_off_less_taken_up": {"HCl(g)": 4.8, "H2(g)": -2.4}, "left_after_its_purge": {"Cl*": 2.4}, "change_in_solids": {}}]}, "simulated_window_up_to_400_°C": {"rev-vdW-DF2": "none", "r²SCAN+rVV10": "none", "optB88-vdW": "none", "RPBE": "none", "agreement": "No functional has one.", "rev-vdW-DF2, if every adsorbate crowds every other": "none", "rev-vdW-DF2, if a metal atom can join or leave the film with one halogen, as at a kink": "none"}}